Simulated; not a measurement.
{"formula": "MnAlSiO5", "space_group": "Pnnm", "property": "band gap", "method": {"name": "HSE06, without phonons or spin–orbit coupling", "program": "dft", "known_error": "In our tests on 44 magnetic insulators of 3d metals, HSE06 missed the measured gap, mostly an edge of absorption, by 0.7 eV on average, and was usually too wide."}, "notes": ["HSE06's band edges were sought on its k-mesh, at points where the ground state's bands lie at or near their edges, and where its own levels pointed to a narrower gap. So a place that symmetry doesn't fix is usually taken from those bands, and is only rough.", "Excitations within a partly filled d shell can absorb light far below this gap.", "Coordinates of k are in the reciprocal axes of the conventional cell.", "The remaining notes are on the crystal's structure and ground state.", "r²SCAN+U can choose the wrong magnetic order, or give one to a crystal that really has none."], "structure": {"cell": {"a": 8.027, "b": 8.114, "c": 5.65}, "sites": [["Mn", "4e", 0, 0, 0.2434], ["Al", "4g", 0.1233, 0.3637, 0], ["Si", "4g", 0.2511, 0.7444, 0], ["O", "4g", 0.0736, 0.1388, 0], ["O", "4g", 0.1052, 0.6012, 0], ["O", "4g", 0.4257, 0.6386, 0], ["O", "8h", 0.2489, 0.8557, 0.2382]], "relaxed_in": "r²SCAN+U (U = 1.7 eV on Mn)", "starting_structure": "a calculated one from the Materials Project"}, "values": {"band_gap_eV": 3.89, "gap_type": "indirect", "valence_top_at": "Γ", "conduction_bottom_at": "zone-boundary point k = (0.5, 0.5, 0.5)", "least_direct_gap_eV": 4.07, "least_direct_gap_at": "near k = (0, 0, 0.38)", "sizes_of_the_largest_moments_within_atomic_spheres_μB": {"Mn": 3.26}}, "ground_state": {"method": "r²SCAN+U", "program": "dft", "energy_above_hull_meV_per_atom": 0, "band_gap_eV": 2.29, "magnetic_order": "antiferromagnetic"}, "run_times": {"this_property": ["HSE06 single point with band energies (32 atoms, 36 k-points, bands at 7 k-points, spin-polarised): 2.1 min on 16 vCPUs (AMD EPYC)."]}}